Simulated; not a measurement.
{"formula": "LiEu2Al(CN2)4", "space_group": "C2/c", "property": "band gap", "method": {"name": "HSE06, without phonons or spin–orbit coupling", "program": "our DFT code", "known_error": "In our tests on three rock-salt chalcogenides of divalent europium, HSE06's gap was 1 to 1.5 eV narrower than the measured one, and we have no test on its other compounds."}, "notes": ["Whether the gap is direct is left open, since the calculated cell is nearly 2 copies of a smaller one, whose bands it folds together.", "With divalent europium this gap depends on the code: VASP's is usually about 0.3 eV narrower than our DFT code's.", "HSE06 with spin–orbit coupling isn't set up here for magnets.", "The remaining notes are on the crystal's structure and ground state.", "r²SCAN can make the volume of a compound of divalent Eu 5% too small.", "r²SCAN puts europium's filled 4f states too high, so the real gap may be much wider than r²SCAN's.", "r²SCAN can choose the wrong magnetic order, or give one to a crystal that really has none."], "caution": "The crystal's structure or ground state is in some doubt; see the notes after the results.", "structure": {"cell": {"a": 7.188, "b": 19.816, "c": 7.189, "beta": 119.97}, "sites": [["Li", "4e", 0, 0.1304, 0.25], ["Eu", "4e", 0, 0.6272, 0.25], ["Eu", "4e", 0, 0.8728, 0.25], ["Al", "4e", 0, 0.3676, 0.25], ["C", "8f", 0.1261, 0.2511, 0.1239], ["C", "8f", 0.2348, 0.4787, 0.4833], ["N", "8f", 0.1208, 0.3139, 0.1285], ["N", "8f", 0.1345, 0.1904, 0.1162], ["N", "8f", 0.2211, 0.4156, 0.4704], ["N", "8f", 0.2471, 0.0389, 0.9993]], "relaxed_in": "r²SCAN", "starting_structure": "a calculated one from the Open Quantum Materials Database"}, "values": {"band_gap_eV": 2.31, "gap_type": null, "least_direct_gap_eV": null, "band_gap_with_spin_orbit_eV": null}, "ground_state": {"method": "r²SCAN", "program": "our DFT code", "energy_above_hull_meV_per_atom": 7, "band_gap_eV": 0.45, "magnetic_order": "ferromagnetic", "kind_of_order_is_decided_in_this_method": false}, "notes_on_the_results": {"notes": ["The remaining notes are on the crystal's structure and ground state.", "The magnetic order is undecided, since the lowest states are too close to rank with confidence.", "The gap depends on the order: in r²SCAN and on the same k-points, another state, with opposed spins and no net moment, has a gap that is 0.09 eV wider."]}, "run_times": {"this_property": ["Our DFT code, HSE06 single point with band energies (32 atoms, 3×3×3 k-mesh, bands at 6 k-points, spin-polarised): 45 s on 16 vCPUs (AMD EPYC)."]}}